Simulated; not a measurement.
{"formula": "PrCuSn2", "space_group": "Cmcm", "property": "Mössbauer parameters", "of": {"nucleus": "119Sn"}, "method": {"name": "r²SCAN", "program": "our DFT code", "known_error": "In our tests its isomer shifts missed 27 measured ones by 0.12 mm/s on average, and its splittings were typically a quarter off, and too large for tin(II)."}, "notes": ["The parameters are for atoms at rest. Velocities are for the γ ray of 23.87 keV. The splitting has the sign of eQVzz, for the excited level's tabulated quadrupole moment Q of −132 mb (Stone, IAEA, INDC(NDS)-0833, 2021). A site's number counts its element's sites in the structure's order.", "The isomer shift is against CaSnO₃ or SnO₂, from the density at the nucleus by a straight line that is fitted to the measured shifts of 27 sites. How well it ranks similar crystals hasn't been tested. Any hyperfine field from the 4f moments of Pr is left out.", "Spin–orbit coupling is left out, which can move the gradients at and beside Sn. In our tests it moved some heavy elements' by next to nothing, and Bi's in Bi₂Se₃ by over half.", "The remaining notes are on the crystal's structure and ground state.", "Pr is calculated as trivalent, with its 4f electrons held in the core, so their moment and levels are left out. Its PAW file is pslibrary's, regenerated with an added f projector that was set by agreement with VASP.", "The ground state's values with spin–orbit coupling are our DFT code's without it, plus the changes that VASP finds in r²SCAN, since our DFT code can't add it with our PAW files that hold 4f electrons in the core."], "structure": {"cell": {"a": 4.465, "b": 18.792, "c": 4.555}, "sites": [["Pr", "4c", 0, 0.1052, 0.25], ["Cu", "4c", 0, 0.3238, 0.25], ["Sn", "4c", 0, 0.4565, 0.25], ["Sn", "4c", 0, 0.7493, 0.25]], "relaxed_in": "r²SCAN", "starting_structure": "a calculated one from the Materials Project"}, "values": {"sites": {"Sn1": {"isomer_shift_mm_per_s": 1.79, "quadrupole_splitting_mm_per_s": -0.92, "Vzz_1e21_V_per_m2": 10.7, "asymmetry": 0.45, "Vzz_axis": "along c"}, "Sn2": {"isomer_shift_mm_per_s": 1.94, "quadrupole_splitting_mm_per_s": 1.39, "Vzz_1e21_V_per_m2": -16.8, "asymmetry": 0.1, "Vzz_axis": "along b"}}, "mean_isomer_shift_mm_per_s": 1.87}, "ground_state": {"method": "r²SCAN", "program": "our DFT code", "energy_above_hull_meV_per_atom": 24, "magnetic_order_without_4f_moments": "none"}, "notes_on_the_results": {"notes": ["By Löwdin's projections, Sn1's valence shell holds 1.35 s and 3.00 p electrons, of which the p orbital along the axis of Vzz holds 0.87 electrons, and the two across it 1.07 each on average; Sn2's valence shell holds 1.47 s and 3.00 p electrons, of which the p orbital along the axis of Vzz holds 1.18 electrons, and the two across it 0.91 each on average. These counts move charge from anions to cations, so they compare only between sites with like neighbours, and to about 0.03 electron. In our tests such counts followed large changes of a gradient, but not always those of about 10%. In a few test crystals an s electron was worth about +3.6 mm/s of shift, and a p electron −0.4."]}, "run_times": {"this_property": ["Our DFT code, r²SCAN single point with electric field gradients, 2 runs (8 atoms): 17 s (1,050 k-points) and 25 s (1,944 k-points) on 16 vCPUs (AMD EPYC).", "Our DFT code, r²SCAN single point (8 atoms, 560 k-points): 49 s on 4 vCPUs (AMD EPYC).", "Together these used 14 vCPU-minutes."]}}